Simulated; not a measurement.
{"formula": "Li3Ni2Fe2O8", "space_group": "P-1", "property": "a calculation that gave no result", "of": {"calculation": "magnetocrystalline anisotropy", "settings": {"functional": "r2SCAN", "self-consistent": false}}, "method": {"name": "magnetocrystalline anisotropy, for the crystal as relaxed in r²SCAN+U (U = 2.4 eV on Ni and 2.5 eV on Fe)", "program": "dft"}, "notes": ["The remaining notes are on the crystal's structure and ground state.", "In our tests on oxides, the gap in r²SCAN with a U missed measured ones by 0.5 eV on average, and was about as often too wide as too narrow.", "r²SCAN+U can choose the wrong magnetic order, or give one to a crystal that really has none."], "structure": {"cell": {"a": 5.793, "b": 5.775, "c": 5.799, "alpha": 118.91, "beta": 119.58, "gamma": 90.53}, "sites": [["Li", "1a", 0, 0, 0], ["Li", "1c", 0, 0.5, 0], ["Li", "1f", 0.5, 0, 0.5], ["Ni", "1d", 0.5, 0, 0], ["Ni", "1e", 0.5, 0.5, 0], ["Fe", "1g", 0, 0.5, 0.5], ["Fe", "1h", 0.5, 0.5, 0.5], ["O", "2i", 0.2595, 0.7227, 0.9777], ["O", "2i", 0.262, 0.2692, 0.4847], ["O", "2i", 0.2745, 0.7255, 0.5044], ["O", "2i", 0.2923, 0.2912, 0.0492]], "relaxed_in": "r²SCAN+U (U = 2.4 eV on Ni and 2.5 eV on Fe)", "starting_structure": "a calculated one from the Materials Project"}, "ground_state": {"method": "r²SCAN+U", "program": "dft", "energy_above_hull_meV_per_atom": 62, "magnetic_order": "ferrimagnetic"}, "notes_on_the_results": {"notes": ["The anisotropy is not settled, since the spins' response to spin–orbit coupling comes out unstable. An unstable response may be the method's fault, or the calculated collinear order may be no minimum."]}, "run_times": {"this_calculation": ["r²SCAN single point with force-theorem magnetic anisotropy, stopped by an error, 3 runs (15 atoms, 5×5×5 k-mesh, spin-polarised): 32 s to 1.7 min each on 16 vCPUs (Intel Xeon), summing to 3.1 min."]}}